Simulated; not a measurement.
{"formula": "Ag2Au2Ga3", "space_group": "C2/m", "property": "relaxed structure and formation energy", "method": {"name": "r²SCAN", "program": "our DFT code", "known_error": "On alloys and other crystals with few anions or none in our tests, it missed measured formation enthalpies by 0.05 eV per atom and volumes by 1.5% on average. Its competing phases and elements may have used any of our builds. Put on one zero, their energies agreed within 0.13 meV per atom in nine of ten, but about one magnetic run in fifty ended in another state."}, "notes": ["The values with spin–orbit coupling rest on a further run, with no atom moved. All the others leave it out. In our tests on six compounds, our DFT code and VASP differed by 0.01 eV per atom on average in the coupling's effect on the formation energy.", "The hull is built from a list of measured and predicted phases of these elements, in the same method. Most of those were relaxed by a learned potential and then loosely by DFT, which in a few left the potential's cell as it was.", "In our tests the cohesive energies of 22 transition metals missed by 0.4 eV per atom on average, and a compound carries its elements' errors in proportion.", "The states at the Fermi level are averaged over about 0.1 eV.", "A label such as Ga1 counts that element's sites, in the structure's order.", "The formation energy is relative to fcc Ag, fcc Au and α-Ga.", "Our list of phases has no other structure of this formula, so none was compared."], "structure": {"cell": {"a": 9.536, "b": 4.169, "c": 6.907, "beta": 111.23}, "sites": [["Ag", "4i", 0.3129, 0, 0.1596], ["Au", "4i", 0.3775, 0, 0.7708], ["Ga", "2a", 0, 0, 0], ["Ga", "4i", 0.1227, 0, 0.4665]], "relaxed_in": "r²SCAN", "before_relaxation": {"source": "a calculated one from the Alexandria database", "space_group": "C2/m", "cell": {"a": 9.709, "b": 4.251, "c": 6.773, "beta": 109.33}, "sites": [["Ag", "4i", 0.3138, 0, 0.1698], ["Au", "4i", 0.3798, 0, 0.7731], ["Ga", "2a", 0, 0, 0], ["Ga", "4i", 0.1264, 0, 0.4758]]}}, "values": {"formation_energy_eV_per_atom": -0.079, "energy_above_hull_meV_per_atom": 83, "cohesive_energy_eV_per_atom": 3.09, "band_gap_eV": 0.0, "states_at_fermi_level_per_eV_per_atom": 0.24, "unenhanced_sommerfeld_coefficient_mJ_per_K2_per_mol_of_atoms": 0.57, "density_g_per_cm3": 10.62, "volume_Å3_per_atom": 18.28, "magnetic_order": "none", "formation_energy_with_spin_orbit_eV_per_atom": -0.092, "band_gap_with_spin_orbit_eV": 0.0, "states_at_fermi_level_with_spin_orbit_per_eV_per_atom": 0.25, "dimensions_of_bonding": 3, "is_polar": false, "nearest_neighbours_Å": {"Ga–Ga": 2.54, "Au–Ga": 2.57, "Ag–Ga": 2.78}, "neighbours": {"Ag": "6 Ga (1 at 2.78 and 5 at 3.19 to 3.25 Å), 4 Au (1 at 2.81, 2 at 2.92 and 1 at 2.96 Å) and 2 Ag at 2.95 Å", "Au": "5 Ga (1 at 2.57, 2 at 2.62 and 2 at 2.65 Å) and 4 Ag (1 at 2.81, 2 at 2.92 and 1 at 2.96 Å)", "Ga1": "4 Au at 2.62 Å, 6 Ag (2 at 2.78 and 4 at 3.19 Å) and 2 Ga at 3.00 Å", "Ga2": "4 Ga (1 at 2.54, 1 at 3.00 and 2 at 3.10 Å), 3 Au (1 at 2.57 and 2 at 2.65 Å) and 3 Ag (2 at 3.20 and 1 at 3.25 Å)"}, "shortest_distances_of_other_pairs_Å": {"Au–Au": 3.18}, "lowest_mixture_of_other_formulas": [{"formula": "AuGa2", "space_group": "Fm-3m", "share_of_atoms": 0.643, "formation_energy_eV_per_atom": -0.225, "structure_is_from": "the Materials Project"}, {"formula": "Ag3Au", "space_group": "Pm-3m", "share_of_atoms": 0.229, "formation_energy_eV_per_atom": -0.059, "structure_is_from": "the Materials Project"}, {"formula": "Ag8Au", "space_group": "I4/mmm", "share_of_atoms": 0.129, "formation_energy_eV_per_atom": -0.03, "structure_is_from": "Alexandria"}], "energy_above_that_mixture_meV_per_atom": 83}, "notes_on_the_results": {"notes": ["DFT reaches this structure both by itself and after a learned potential has taken the relaxation's first steps. No distortion of lower symmetry was looked for, except any that an order of spins or orbitals brings, so the crystal may be unstable against one.", "No lower state came from starting with parallel spins."]}, "run_times": {"relaxation_and_ground_state": ["The learned potential PET-MAD, first guess at the structure, which DFT may not use (7 atoms): 16 s on 4 vCPUs (Intel Xeon).", "Our DFT code, r²SCAN single point, 5 runs (7 atoms): from 9 s (72 k-points, spin-polarised) to 17 s (240 k-points, spin-polarised, light settings) on 4 vCPUs (AMD EPYC), summing to 62 s.", "Our DFT code, r²SCAN single point (7 atoms, 720 k-points): 13 s on 16 vCPUs (Intel Xeon).", "Our DFT code, r²SCAN relaxation, 2 runs (7 atoms): 12 s (720 k-points, 4 steps) and 13 s (288 k-points, 8 steps) on 16 vCPUs (AMD EPYC).", "Our DFT code, r²SCAN relaxation (7 atoms, 120 k-points, 6 steps): 17 s on 4 vCPUs (AMD EPYC).", "Our DFT code, r²SCAN single point with band energies (7 atoms, 400 k-points, bands at 482 k-points): 11 s on 16 vCPUs (AMD EPYC).", "Our DFT code, r²SCAN single point with density of states (7 atoms, 196 k-points, 1,568-point k-mesh for the density of states): 7 s on 16 vCPUs (AMD EPYC).", "Our DFT code, r²SCAN+SOC single point with density of states (7 atoms, 196 k-points, 1,568-point k-mesh for the density of states): 41 s on 16 vCPUs (AMD EPYC).", "Together these used 32 vCPU-minutes."]}}